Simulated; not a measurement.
{"title": "Selective deposition: binding and first reactions of Ru(dmbd)(CO)₃ [tricarbonyl(2,3-dimethylbutadiene)ruthenium] on hydroxylated rutile SnO₂(110), with 4.7 terminal OH and 4.7 bridging OH per nm²", "notation": "A star marks what is bound to the surface. ·H marks a molecule or ligand that has taken up a hydrogen. dmbd is 2,3-dimethylbutadiene and CO is carbonyl.", "series": [{"series": "Selective deposition: Ru(dmbd)(CO)₃ [tricarbonyl(2,3-dimethylbutadiene)ruthenium] on each surface", "what_changes": "the surface"}, {"series": "Selective deposition: each precursor on hydroxylated rutile SnO₂(110), with 4.7 terminal OH and 4.7 bridging OH per nm²", "what_changes": "the precursor"}], "method": {"slab": "The slab was cut from the bulk crystal, with 4 trilayers, of which the lowest 2 are held. Water was split on it, at places that were sought with the learned potential PET-MAD and ranked in r²SCAN+rVV10. Its back has the same ending, which is held too. For this record DFT relaxed all but the 90 held atoms of the slab's 180 (Sn₄₈H₂₄O₁₀₈), in a periodic cell of 11.71 by 11.71 Å at 70° (1.29 nm²) that is 37.5 Å high.", "dft": "Plane-wave PAW DFT, with a cutoff of 540 eV (around which the plane waves fade out), the Γ point alone, Gaussian smearing of 0.01 eV and a dipole correction. Each gas is one molecule in a box, at the same cutoff. Structures were converged on r²SCAN+rVV10's own forces, to 0.03 eV/Å unless a doubt says otherwise, by our optimiser, in which a learned potential only chooses the next point. Each energy is then a single point with a search for lower electronic states, magnetic ones included. The values in HSE06-D3(BJ), optB88-vdW and rev-vdW-DF2 are such single points on r²SCAN+rVV10's structures, and not those methods' own minima or saddles. ωB97M-V was run only where r²SCAN+rVV10 gives the slab a gap of over 1.2 eV in all the states concerned.", "search_for_poses": "Poses of the whole molecule were proposed by the learned potential PET-MAD-S 1.6.0 and another learned potential, from 240 starts and by brief heating. DFT relaxed 7 of the lowest. The bound state is the lowest that stayed whole, of those and of the reactions' own starts, and a lower one may exist.", "search_for_reactions": "The sorts of reaction were chosen by rule, from the molecule's groups and the face's sites. Each was searched with the potential PET-MAD (PET-MAD-S 1.6, learned from r²SCAN without spin), with D3(BJ) added, from many docked starts at a few sites of each kind and from the lowest poses, by climbing from half-made bonds and by driving them. A second search with a learned potential proposed further paths. DFT followed the likeliest paths of the likeliest sorts, going by their tops and by how firmly their products are held. A product is its own path's, and a lower one may lie at another site. A saddle has a negative curvature in DFT, and was followed down on both sides. No barrier was searched for between the gas, the bound state and a path's own start, unless its outcome or doubts say so. A lower path, or another reaction altogether, may exist.", "warnings": "The optimiser's points go through the program's interface for dynamics, which can warn of a trajectory's energy whenever the search jumps to an unrelated structure. A real change of electronic state at a given structure shows against its single point, and is then listed as a doubt.", "states": "All of these are r²SCAN+rVV10's, unless a key names another method. An atom's number is its place in the cell, and a bonded neighbour is any atom within about 1.3 times the sum of the covalent radii, which at a saddle can be a mere contact. Energies count from the surface before the step, with any arriving gas far away. An imaginary wavenumber is from DFT's curvature along a direction that the optimiser's model gave, so its size is a lower limit. A slab's gap and edges are those of the whole thin slab at its k-points, surface states and underside included, so they aren't the material's own. Where a molecule has no bound empty level, its LUMO is a state of its box. The dipole is the whole cell's, and is positive where its positive end is on top. Lists of vibrations hold the other atoms still, and so can give a smaller imaginary one. Positions are those of the molecule and the atoms that hold it, with the vacuum along +z."}, "known_errors": ["This method's transition states missed our check against measurements: r²SCAN+rVV10 put 18 of 19, mostly of small molecules on silicon and metals, lower against the gas than experiments do, and was off by 0.38 eV on average (76% of their mean size, or 3.7 decades in a rate at 250 °C), and rev-vdW-DF2 by 0.30 eV (59%). A second check judged r²SCAN+rVV10's mean errors by pass marks that we fixed beforehand. Its measurements are mostly of small molecules, and its desorptions mostly of weakly bound ones, near 200 K. The 55 free-energy barriers to desorption from metals were 22% off, mostly too high, which passes, but is no better than guessing one value for all (rev-vdW-DF2 was 30% off, mostly too low, and misses). Without Au and Ag r²SCAN+rVV10's error is 32%, which would miss. The 31 on bare oxides and graphite were 18% off, which passes (rev-vdW-DF2 was 29% off, and misses). The 20 prefactors of desorption were 1.5 decades off, mostly too high, which only just passes, but is no better than guessing one value for all. The 16 free-energy barriers to a first reaction on metals were 26% off, mostly too low, which misses (rev-vdW-DF2 was 26% off, mostly too low, and misses). The 14 free-energy barriers to a layer's decomposition on metals were 51% off, mostly too high, which misses, and is no better than guessing one value for all (rev-vdW-DF2 was 50% off, and misses). The worst was four times too high, in a perfect layer that left its fragments no free site, and 3 more layers gave no value. The 10 chances that a precursor reacts at a collision were 4.2 decades off, too high in 8, which misses, and is no better than guessing one value for all (rev-vdW-DF2 was 4.0 decades off, too high in 8, and misses). About half of those references are our estimates from the dose that saturates a face, whereas the calculation is for its best site. The 12 chances that H₂ or CH₄ reacts at a collision with a metal were 1.6 decades off, too high in 12, which passes (rev-vdW-DF2 was 1.0 decades off, too high in 10, and passes). The 43 full layers' densities were 27% off, which misses. On metals the outcome was right for 42 of 43 molecules that react on heating, and 18 of 27 that leave whole, which misses. Another 5 of its slowest cases hadn't ended. No rate was checked for a precursor of Mo, Ru or Hf, on a native oxide, or for any precursor on a layer.", "In r²SCAN+rVV10, 39 bound states moved by 0.02 eV on average (1% of the binding), and by 0.2 eV at most. The tops of 34 fastest reactions moved by 0.11 eV (11% of the barrier): four were lower by 0.1 to 0.5 eV, and three were higher, the worst by 0.8 and 1.2 eV. Once a slower reaction's top fell by 0.5 eV, which made it the fastest. Both searches share their potentials and their rules for sites, so they can miss the same path.", "Outside the rates, energies are electronic ones, extrapolated to no smearing, with no zero-point, thermal or entropy terms and no spin–orbit coupling. They hold for this slab and coverage, and the slab's size wasn't varied for this case.", "The face is one ideal slab, without steps, defects or impurities other than any that its description names, and it carries one such molecule in each cell.", "These are calculated steps on ideal slabs, and no forecast of whether or where a film grows, even where the methods agree. A rule that we built on such steps called 22 of 50 published cases of selective deposition rightly (44%), where always saying “no selectivity” gets 25."], "doubts": ["Binding on this face changes with the number of layers. On the bare slab, split water is bound about 0.1 eV (6%) more weakly than with five or six."], "binding": {"value": {"quantity": "adsorption energy, which is negative where it binds. With its sign turned it's the barrier to desorption, if none lies in the way of adsorption", "eV": {"r²SCAN+rVV10": -0.66, "HSE06-D3(BJ)": -0.71, "optB88-vdW": -0.78, "rev-vdW-DF2": -0.53}, "agreement": "The slab's 4 methods with dispersion agree on the sign, and span 0.25 eV, or 38% of r²SCAN+rVV10's value."}, "relaxed_poses_above_the_lowest_in_r²SCAN+rVV10_eV": "0.00, 0.00, 0.00, 0.04, 0.56, 0.67, 0.75 (it reacted). These are the relaxations' own energies, before any search for a lower magnetic state.", "held_by": "no bond or hydrogen bond, going by distances", "shortest_distances_Å": {"its H to the face's H": 2.08}, "states": {"the surface alone": {"bonded_neighbours_Å": {"O172": "H179 0.97, Sn142 2.02", "H179": "O172 0.97"}, "bader_charges_e": {"O172": -1.24, "H179": 0.59}, "gap_eV": {"r²SCAN+rVV10": 2.29, "HSE06-D3(BJ)": 3.39}, "band_edges_from_the_vacuum_eV": {"r²SCAN+rVV10": {"highest_filled": -7.49, "lowest_empty": -5.2}, "HSE06-D3(BJ)": {"highest_filled": -8.39, "lowest_empty": -5.0}}, "dipole_e_Å": 0.0}, "the free molecule": {"bonded_neighbours_Å": {"Ru181": "C200 1.91, C198 1.91, C202 1.91, C187 2.20, C182 2.20, C185 2.21, C183 2.21", "H189": "C182 1.08", "H197": "C187 1.08"}, "bader_charges_e": {"Ru181": 0.87, "H189": 0.02, "H197": 0.02}, "homo_lumo_gap_eV": {"r²SCAN+rVV10": 4.22, "HSE06-D3(BJ)": 5.02}}, "the bound molecule": {"bonded_neighbours_Å": {"O172": "H179 0.97, Sn142 2.02", "H179": "O172 0.97", "Ru181": "C200 1.91, C202 1.91, C198 1.91, C187 2.20, C182 2.21, C185 2.22, C183 2.22", "H189": "C182 1.08", "H197": "C187 1.08"}, "bader_charges_e": {"O172": -1.24, "H179": 0.59, "Ru181": 0.87, "H189": 0.04, "H197": 0.02, "sum over the atoms from the gas": 0.02}, "gap_eV": {"r²SCAN+rVV10": 0.42, "HSE06-D3(BJ)": 0.97}, "dipole_e_Å": -0.3}}, "vibrations": {"method": "r²SCAN+rVV10, harmonic, with imaginary wavenumbers written as negative", "moving_atoms": "C9H10O3Ru", "zero_point_energy_less_the_reactants_eV": 0.01, "wavenumbers_per_cm": [3198, 3193, 3125, 3119, 3114, 3108, 3085, 3080, 3009, 3001, 2099, 2031, 2028, 1507, 1502, 1491, 1484, 1469, 1466, 1436, 1404, 1396, 1349, 1276, 1205, 1045, 1043, 1025, 1004, 1000, 944, 926, 923, 814, 786, 728, 623, 589, 565, 536, 515, 507, 488, 476, 462, 456, 454, 445, 439, 399, 385, 359, 326, 206, 201, 168, 151, 98, 95, 84, 74, 71, 61, 50, 41, 36, 18, 15, 9]}, "positions_Å": "Sn142 3.27 6.48 18.50; O172 3.00 6.96 20.45; H179 2.43 6.32 20.89; Ru181 4.09 5.18 24.01; C182 5.57 5.44 22.40; C183 5.66 4.09 22.89; C184 6.95 3.55 23.44; C185 4.46 3.32 22.86; C186 4.38 1.92 23.37; C187 3.30 3.98 22.34; H188 6.45 6.07 22.55; H189 5.03 5.65 21.49; H190 7.63 4.37 23.69; H191 6.81 2.93 24.32; H192 7.43 2.94 22.67; H193 5.08 1.71 24.19; H194 4.60 1.22 22.56; H195 3.37 1.69 23.72; H196 2.35 3.46 22.44; H197 3.38 4.55 21.42; C198 5.27 5.85 25.36; O199 6.00 6.23 26.15; C200 2.92 4.38 25.29; O201 2.21 3.87 26.03; C202 3.09 6.78 23.66; O203 2.49 7.72 23.41"}, "reactions": [{"sort": "loss of its CO to the gas", "equation": "Ru(dmbd)(CO)₃ → Ru(dmbd)(CO)₂* + CO", "reacting_bonds": {"where_the_path's_search_began": "at an OH bonded to one Sn", "bonds_to_form": ["Ru181–O174"], "bonds_to_break": ["Ru181–C200"]}, "outcome": "One saddle was found on the path.", "values": [{"quantity": "barrier, from the bound molecule to the highest saddle", "eV": {"r²SCAN+rVV10": 1.43, "HSE06-D3(BJ)": 1.61, "optB88-vdW": 1.21, "rev-vdW-DF2": 1.29}, "agreement": "The slab's 4 methods with dispersion span 0.40 eV, or 28% of r²SCAN+rVV10's value."}, {"quantity": "energy of the highest saddle, from the reactants apart", "eV": {"r²SCAN+rVV10": 0.77, "HSE06-D3(BJ)": 0.9, "optB88-vdW": 0.43, "rev-vdW-DF2": 0.76}, "agreement": "The slab's 4 methods with dispersion agree on the sign, and span 0.47 eV, or 61% of r²SCAN+rVV10's value."}, {"quantity": "reaction energy with all the products on the surface, from the reactants apart", "eV": {"r²SCAN+rVV10": 0.63, "HSE06-D3(BJ)": 0.55, "optB88-vdW": 0.48, "rev-vdW-DF2": 0.83}, "agreement": "The slab's 4 methods with dispersion agree on the sign, and span 0.35 eV, or 56% of r²SCAN+rVV10's value."}, {"quantity": "reaction energy with the by-product in the gas, from the reactants apart", "eV": {"r²SCAN+rVV10": 0.73, "HSE06-D3(BJ)": 0.63, "optB88-vdW": 0.61, "rev-vdW-DF2": 0.89}, "agreement": "The slab's 4 methods with dispersion agree on the sign, and span 0.28 eV, or 38% of r²SCAN+rVV10's value."}, {"quantity": "desorption energy of the by-product, which includes the surface's relaxation afterwards, with no barrier searched for", "eV": {"r²SCAN+rVV10": 0.1, "HSE06-D3(BJ)": 0.08, "optB88-vdW": 0.13, "rev-vdW-DF2": 0.06}, "agreement": "The slab's 4 methods with dispersion agree on the sign, and span 0.07 eV, about a value near zero."}], "states": [{"state": "the path's start", "is": "a minimum", "energy_eV": -0.59, "lengths_Å": {"Ru181–O174": 3.93, "Ru181–C200": 1.91}, "bonded_neighbours_Å": {"O174": "H175 0.97, Sn144 2.02", "Ru181": "C198 1.91, C200 1.91, C202 1.91, C182 2.20, C187 2.20, C183 2.21, C185 2.22", "C200": "O201 1.15, Ru181 1.91"}, "bader_charges_e": {"O174": -1.24, "Ru181": 0.87, "C200": 0.99, "sum over the atoms from the gas": 0.0}, "gap_eV": {"r²SCAN+rVV10": 0.66, "HSE06-D3(BJ)": 1.25}, "dipole_e_Å": 0.08}, {"state": "the saddle", "is": "a saddle", "energy_eV": 0.77, "lengths_Å": {"Ru181–O174": 2.39, "Ru181–C200": 2.65}, "angles_deg": {"C200–Ru181–O174": 69}, "imaginary_wavenumber_per_cm": 37, "bonded_neighbours_Å": {"O174": "H175 0.98, Sn144 2.06, Ru181 2.39", "Ru181": "C198 1.88, C202 1.88, C182 2.12, C183 2.24, C187 2.25, C185 2.32, O174 2.39", "C200": "O201 1.14"}, "bader_charges_e": {"O174": -1.24, "Ru181": 0.92, "C200": 1.12}, "gap_eV": {"r²SCAN+rVV10": 0.26, "HSE06-D3(BJ)": 0.33}, "dipole_e_Å": 0.55}, {"state": "the path's end", "is": "a minimum", "energy_eV": 0.63, "lengths_Å": {"Ru181–O174": 2.26, "Ru181–C200": 3.74}, "bonded_neighbours_Å": {"O174": "H175 0.97, Sn144 2.03, Ru181 2.26", "Ru181": "C202 1.87, C198 1.88, C182 2.12, C183 2.22, C187 2.23, C185 2.27, O174 2.26", "C200": "O201 1.13"}, "bader_charges_e": {"O174": -1.24, "Ru181": 0.87, "C200": 1.2}, "gap_eV": {"r²SCAN+rVV10": 0.27, "HSE06-D3(BJ)": 0.69}, "dipole_e_Å": 0.16}, {"state": "the surface after the step", "is": "a minimum", "lengths_Å": {"Ru181–O174": 2.25}, "bonded_neighbours_Å": {"O174": "H175 0.98, Sn144 2.03, Ru181 2.25", "Ru181": "C202 1.87, C198 1.88, C182 2.12, C183 2.20, C187 2.22, C185 2.23, O174 2.25"}, "bader_charges_e": {"O174": -1.25, "Ru181": 0.86}, "gap_eV": {"r²SCAN+rVV10": 0.18, "HSE06-D3(BJ)": 0.67}, "band_edges_from_the_vacuum_eV": {"r²SCAN+rVV10": {"highest_filled": -5.28, "lowest_empty": -5.1}, "HSE06-D3(BJ)": {"highest_filled": -5.74, "lowest_empty": -5.08}}, "dipole_e_Å": 0.07}, {"state": "the leaving gas", "is": "a molecule of CO", "bonded_neighbours_Å": {"C200": "O201 1.13"}, "bader_charges_e": {"C200": 1.21}, "homo_lumo_gap_eV": {"r²SCAN+rVV10": 7.82, "HSE06-D3(BJ)": 9.19}}], "vibrations_at_its_top": {"method": "r²SCAN+rVV10, harmonic, with imaginary wavenumbers written as negative", "moving_atoms": "C9H11O4Ru", "zero_point_energy_less_the_reactants_eV": -0.03, "wavenumbers_per_cm": [3520, 3173, 3169, 3142, 3135, 3096, 3092, 3091, 3086, 3024, 3016, 2085, 2032, 1993, 1512, 1509, 1495, 1488, 1474, 1465, 1438, 1403, 1395, 1351, 1277, 1212, 1163, 1047, 1038, 1032, 1017, 1013, 999, 938, 919, 866, 764, 728, 684, 608, 577, 558, 528, 514, 504, 481, 464, 462, 440, 427, 416, 397, 332, 321, 303, 250, 226, 215, 199, 179, 159, 140, 112, 103, 88, 84, 82, 72, 66, 54, 48, 40, 27, 22, -63]}, "positions_Å": {"the saddle": "Sn144 5.91 8.29 18.51; O174 5.50 8.58 20.52; H175 4.76 7.97 20.67; Ru181 6.10 8.69 22.83; C182 6.70 8.99 24.84; C183 7.05 7.62 24.55; C184 6.49 6.51 25.38; C185 7.95 7.43 23.47; C186 8.41 6.08 23.02; C187 8.35 8.58 22.72; H188 5.92 9.14 25.58; H189 7.48 9.75 24.87; H190 5.52 6.80 25.80; H191 6.36 5.58 24.84; H192 7.16 6.31 26.22; H193 8.45 6.04 21.94; H194 7.80 5.26 23.39; H195 9.43 5.93 23.39; H196 8.92 8.37 21.82; H197 8.68 9.48 23.24; C198 4.29 8.56 23.32; O199 3.20 8.51 23.68; C200 5.52 6.20 22.13; O201 5.02 5.34 22.67; C202 6.04 10.56 22.64; O203 6.07 11.70 22.81", "the surface after the step": "Sn144 5.91 8.29 18.53; O174 5.58 8.32 20.54; H175 4.84 7.71 20.67; Ru181 5.53 9.35 22.54; C182 5.67 9.39 24.65; C183 5.62 8.00 24.27; C184 4.53 7.10 24.78; C185 6.62 7.58 23.35; C186 6.61 6.22 22.73; C187 7.57 8.57 22.92; H188 4.83 9.76 25.23; H189 6.61 9.83 24.96; H190 3.66 7.68 25.07; H191 4.22 6.35 24.06; H192 4.88 6.57 25.68; H193 7.06 6.26 21.74; H194 5.61 5.80 22.64; H195 7.20 5.54 23.33; H196 8.22 8.26 22.11; H197 8.05 9.21 23.65; C198 3.66 9.52 22.61; O199 2.52 9.61 22.76; C202 5.93 11.17 22.42; O203 6.17 12.28 22.65"}}, {"sort": "addition of the face's O–H to its dmbd ligand and its Ru", "equation": "O–H* + Ru(dmbd)(CO)₃ → O–Ru(CO)₃(dmbd·H)*", "reacting_bonds": {"where_the_path's_search_began": "at an OH bonded to one Sn, with that group's own hydrogen", "bonds_to_form": ["H175–C182", "Ru181–O174"], "bonds_to_break": ["O174–H175"], "bonds_free_to_break_or_stay": ["Ru181–C182"]}, "outcome": "Two saddles were found on the path. At the path's start a proton had already moved. Driven back in DFT, that met no clear barrier.", "doubts": ["Some of these results are doubtful; see the notes after them."], "values": [{"quantity": "barrier, from the bound molecule to the highest saddle", "eV": {"r²SCAN+rVV10": 1.11, "HSE06-D3(BJ)": 1.22, "optB88-vdW": 1.1, "rev-vdW-DF2": 1.16}, "agreement": "The slab's 4 methods with dispersion span 0.12 eV, or 11% of r²SCAN+rVV10's value."}, {"quantity": "energy of the highest saddle, from the reactants apart", "eV": {"r²SCAN+rVV10": 0.45, "HSE06-D3(BJ)": 0.51, "optB88-vdW": 0.32, "rev-vdW-DF2": 0.63}, "agreement": "The slab's 4 methods with dispersion agree on the sign, and span 0.31 eV, or 69% of r²SCAN+rVV10's value."}, {"quantity": "reaction energy with all the products on the surface, from the reactants apart", "eV": {"r²SCAN+rVV10": -0.42, "HSE06-D3(BJ)": -0.33, "optB88-vdW": -0.54, "rev-vdW-DF2": -0.19}, "agreement": "The slab's 4 methods with dispersion agree on the sign, and span 0.35 eV, or 83% of r²SCAN+rVV10's value."}], "states": [{"state": "saddle 2", "is": "a saddle", "energy_eV": 0.45, "lengths_Å": {"H175–C182": 1.1, "Ru181–O174": 2.86, "O174–H175": 2.39, "Ru181–C182": 2.71}, "angles_deg": {"O174–H175–C182": 115, "Ru181–C182–H175": 63, "H175–O174–Ru181": 54, "C182–Ru181–O174": 66}, "imaginary_wavenumber_per_cm": 56, "bonded_neighbours_Å": {"O174": "H167 0.99, Sn144 2.06", "H175": "C182 1.10", "Ru181": "C200 1.81, C198 1.94, C202 1.96, C183 2.23, C187 2.24, C185 2.25", "C182": "H188 1.09, H189 1.10, H175 1.10, C183 1.50"}, "bader_charges_e": {"O174": -1.25, "H175": 0.06, "Ru181": 0.98, "C182": -0.03, "sum over the atoms from the gas": 0.78}, "gap_eV": {"r²SCAN+rVV10": 2.22, "HSE06-D3(BJ)": 3.3}, "dipole_e_Å": 1.25, "other_bonds_since_the_reactants": "H167–O174 formed, and O161–H167 parted"}, {"state": "the path's end", "is": "a minimum", "energy_eV": -0.42, "lengths_Å": {"H175–C182": 1.08, "Ru181–O174": 2.21, "O174–H175": 2.51, "Ru181–C182": 3.14}, "bonded_neighbours_Å": {"O174": "H167 1.00, Sn144 2.13, Ru181 2.21", "H175": "C182 1.08", "Ru181": "C200 1.84, C198 1.93, C202 1.95, C187 2.24, C185 2.28, C183 2.29, O174 2.21", "C182": "H175 1.08, H188 1.09, H189 1.10, C183 1.50"}, "bader_charges_e": {"O174": -1.25, "H175": 0.04, "Ru181": 1.03, "C182": 0.04, "sum over the atoms from the gas": 0.72}, "gap_eV": {"r²SCAN+rVV10": 1.98, "HSE06-D3(BJ)": 2.67}, "dipole_e_Å": 0.75, "other_bonds_since_the_reactants": "H167–O174 formed, and O161–H167 parted"}], "notes_on_the_results": {"doubts": ["By the path's start, O161–H167 parted too. The energies include that.", "At saddle 2 none of the step's own bonds is clearly forming or breaking: each is either well beyond a bond's length or little changed by the unstable mode, in which H189 moves most. So it's either a very loose saddle or that of another motion on the way, such as a group's turning. Values that rest on it are this path's, and a better path may lie lower."]}}], "rates": {"about": "Rates are by transition-state theory, from each named method's energies on r²SCAN+rVV10's structures, with a value for each temperature. The spread is the range of the methods' logarithms. rev-vdW-DF2 and optB88-vdW are close kin, so their agreement shows little. Gases are ideal, with their translation, rigid rotation, symmetry number and spin. Calculated vibrations are r²SCAN+rVV10's harmonic ones, of the whole molecule and of the surface's light atoms that it engages. A small imaginary one counts as real, and any under 50 cm⁻¹ is raised to that. Estimated vibrations come from a rule of ours, which turns a gas's rigid motions into soft vibrations and is fitted to calculated ones, so their prefactors are only typical ones. On 919 calculated states, most of them outside that fit, it misses the free energy's thermal part by 12% on average (about 13-fold in a rate at 280 °C), and by far more with bulky ligands, so it's shifted to match a like calculated state where there is one. Every site is taken to cover 0.2 nm², to match the calculated one, to ignore its neighbours and to trap each molecule that strikes it while it's empty. Desorption follows from that by detailed balance. “At once” marks a constant over kT/h, about 10¹³ s⁻¹, where this theory fails and no spread is given. A reaction's rate is how fast an unreacted site is converted for good, if that were its only reaction. A product can fall back until its by-product leaves, or until a further step uses it up, which is assumed to take a second. Only the time that a site spends unreacted is counted, so a rate can exceed that step's. The rate includes the wait for a molecule, so it can't exceed the collisions, and methods that all reach that limit may still differ on the barrier. Tunnelling, other conformers and a weakly bound molecule's free gliding are left out, so the spread isn't the whole error. These are single steps on an ideal face, and not rates of growth.", "celsius": [150, 250, 350, 450], "gas_pressure_Pa": 10, "log10_collisions_with_a_site_per_second": [4.2, 4.1, 4.1, 4.1], "the_whole_molecule": {"vibrations": "calculated", "entropy_of_adsorption_J_per_mol_K_at_250_C_and_1_bar": -186, "desorption": {"log10_prefactor_per_second_at_250_C": 17.7, "arrhenius_activation_energy_eV_at_250_C": {"r²SCAN+rVV10": 0.55, "optB88-vdW": 0.67, "HSE06-D3(BJ)": 0.6}, "log10_rate_constant_per_second": {"r²SCAN+rVV10": [11.0, 12.3, "at once", "at once"], "rev-vdW-DF2": [12.6, "at once", "at once", "at once"], "optB88-vdW": [9.6, 11.2, 12.2, 12.9], "HSE06-D3(BJ)": [10.5, 11.9, 12.8, "at once"], "spread": [3.0, null, null, null]}}, "log10_share_of_sites_taken_if_it_did_not_react": {"r²SCAN+rVV10": [-6.8, -8.2, -9.0, -9.7], "rev-vdW-DF2": [-8.4, -9.5, -10.1, -10.6], "optB88-vdW": [-5.4, -7.0, -8.1, -8.8], "HSE06-D3(BJ)": [-6.3, -7.7, -8.7, -9.3], "spread": [3.0, 2.5, 2.0, 1.8]}}, "reactions": [{"equation": "Ru(dmbd)(CO)₃ → Ru(dmbd)(CO)₂* + CO", "vibrations": "calculated", "over_its_transition_state_from_the_bound_molecule": {"log10_prefactor_per_second_at_250_C": 13.1, "arrhenius_activation_energy_eV_at_250_C": {"r²SCAN+rVV10": 1.42, "rev-vdW-DF2": 1.28, "optB88-vdW": 1.2, "HSE06-D3(BJ)": 1.6}, "log10_rate_constant_per_second": {"r²SCAN+rVV10": [-3.8, -0.6, 1.6, 3.2], "rev-vdW-DF2": [-2.2, 0.8, 2.7, 4.2], "optB88-vdW": [-1.2, 1.5, 3.4, 4.7], "HSE06-D3(BJ)": [-6.0, -2.3, 0.2, 1.9], "spread": [4.8, 3.8, 3.2, 2.8]}}, "log10_reverse_rate_constant_per_second": {"r²SCAN+rVV10": [10.9, 11.2, 11.4, 11.5], "rev-vdW-DF2": ["at once", 13.0, 12.9, 12.9], "optB88-vdW": ["at once", 12.9, 12.8, 12.8], "HSE06-D3(BJ)": [8.2, 9.0, 9.5, 9.9], "spread": [null, 4.0, 3.4, 3.0]}, "desorption_of_its_by_product": "at once", "log10_chance_that_a_colliding_molecule_reacts_before_it_leaves": {"r²SCAN+rVV10": [-14.8, -12.9, -11.5, -10.5], "rev-vdW-DF2": [-15.0, -12.9, -11.5, -10.5], "optB88-vdW": [-10.9, -9.6, -8.8, -8.2], "HSE06-D3(BJ)": [-16.4, -14.2, -12.6, -11.5], "spread": [5.5, 4.6, 3.8, 3.3]}, "log10_rate_per_site_per_second_if_it_were_the_only_reaction": {"r²SCAN+rVV10": [-10.6, -8.7, -7.4, -6.4], "rev-vdW-DF2": [-10.8, -8.7, -7.4, -6.4], "optB88-vdW": [-6.7, -5.5, -4.7, -4.1], "HSE06-D3(BJ)": [-12.2, -10.0, -8.5, -7.4], "spread": [5.5, 4.5, 3.8, 3.3]}}, {"equation": "O–H* + Ru(dmbd)(CO)₃ → O–Ru(CO)₃(dmbd·H)*", "note": "By r²SCAN+rVV10 at 150 °C its product mostly falls back, so its rate rests on the assumed further step, and would be higher if that is quicker.", "vibrations": "calculated and estimated", "over_its_transition_state_from_the_bound_molecule": {"log10_prefactor_per_second_at_250_C": 11.9, "arrhenius_activation_energy_eV_at_250_C": {"r²SCAN+rVV10": 1.13, "rev-vdW-DF2": 1.18, "optB88-vdW": 1.12, "HSE06-D3(BJ)": 1.24}, "log10_rate_constant_per_second": {"r²SCAN+rVV10": [-1.6, 1.0, 2.7, 4.0], "rev-vdW-DF2": [-2.2, 0.5, 2.3, 3.6], "optB88-vdW": [-1.5, 1.1, 2.8, 4.0], "HSE06-D3(BJ)": [-2.9, -0.1, 1.8, 3.2], "spread": [1.4, 1.2, 1.0, 0.8]}}, "log10_reverse_rate_constant_per_second": {"r²SCAN+rVV10": [2.1, 4.2, 5.7, 6.7], "rev-vdW-DF2": [2.8, 4.7, 6.1, 7.1], "optB88-vdW": [2.3, 4.3, 5.7, 6.8], "HSE06-D3(BJ)": [2.5, 4.5, 5.9, 6.9], "spread": [0.7, 0.5, 0.4, 0.4]}, "log10_rate_of_first_reaching_its_product_per_site_per_second": {"r²SCAN+rVV10": [-8.4, -7.2, -6.3, -5.7], "rev-vdW-DF2": [-10.6, -8.9, -7.8, -7.0], "optB88-vdW": [-6.9, -5.9, -5.3, -4.8], "HSE06-D3(BJ)": [-9.2, -7.8, -6.8, -6.1], "spread": [3.7, 3.0, 2.5, 2.2]}, "log10_rate_per_site_per_second_if_it_were_the_only_reaction": {"r²SCAN+rVV10": [-10.6, -11.4, -12.0, -12.4], "rev-vdW-DF2": [-13.4, -13.7, -13.9, -14.0], "optB88-vdW": [-9.2, -10.3, -11.0, -11.5], "HSE06-D3(BJ)": [-11.7, -12.3, -12.8, -13.0], "spread": [4.2, 3.4, 2.9, 2.5]}}]}, "run_times": ["placing of the adsorbate's starts, by geometry alone: 6 s on 4 vCPUs (AMD EPYC).", "relaxations with a learned potential, and not DFT, 2 runs (203 atoms): 3 to 58 s each on one shared H100.", "anneals by molecular dynamics, and relaxations with a learned potential, and not DFT, 3 runs (201 to 203 atoms): 41 to 82 s each on one shared H100.", "search for poses with the learned potential PET-MAD-S 1.6.0 and D3 (203 atoms): 3,685 s on 16 vCPUs (AMD EPYC).", "r²SCAN+rVV10 relaxation, with the learned potential PET-MAD choosing the steps, 14 runs (180 to 203 atoms): 72 to 414 s each on 16 vCPUs (AMD EPYC, Intel Xeon).", "r²SCAN+rVV10 single point, with a search for lower electronic states, 16 runs (180 to 203 atoms): 105 to 809 s each on 16 vCPUs (AMD EPYC, Intel Xeon).", "r²SCAN+rVV10 relaxation of a molecule in the DFT code, with the learned potential PET-MAD choosing the steps (23 atoms): 43 s on 16 vCPUs (AMD EPYC).", "r²SCAN+rVV10 single point of a molecule in the DFT code, with a search for lower electronic states (23 atoms): 45 s on 16 vCPUs (AMD EPYC).", "search for the step's paths with the learned potential PET-MAD and D3(BJ), 2 runs (203 atoms): 8,115 to 9,014 s each on 16 vCPUs (AMD EPYC).", "first guesses at the step's saddles with the learned potential PET-MAD and D3(BJ), 2 runs (203 atoms): 1,491 to 1,536 s each on 16 vCPUs (AMD EPYC).", "searches for saddles and their ends with a learned potential, and not DFT, 6 runs (203 atoms): 36 to 531 s each on one shared H100.", "turning groups about their bonds, with no energies, 2 runs: 3 to 6 s each on 4 vCPUs (AMD EPYC, Intel Xeon).", "checks of the proposed structures with the learned potential PET-MAD and D3(BJ), 2 runs (203 atoms): 386 to 421 s each on 8 vCPUs (AMD EPYC).", "r²SCAN+rVV10 search for saddles and their ends in the DFT code, with the learned potential PET-MAD choosing the steps, 2 runs (203 atoms): 3,943 to 6,214 s each on 32 vCPUs (AMD EPYC).", "rev-vdW-DF2 single point of a molecule in the DFT code, with a search for lower electronic states (23 atoms): 19 s on 16 vCPUs (AMD EPYC).", "optB88-vdW single point of a molecule in the DFT code, with a search for lower electronic states (23 atoms): 19 s on 16 vCPUs (AMD EPYC).", "HSE06-D3(BJ) single point of a molecule in the DFT code, with a search for lower electronic states (23 atoms): 10 s on one H200.", "rev-vdW-DF2 single point, with a search for lower electronic states, 2 runs (180 to 203 atoms): 229 to 243 s each on 16 vCPUs (Intel Xeon).", "optB88-vdW single point, with a search for lower electronic states, 2 runs (180 to 203 atoms): 71 to 284 s each on 16 vCPUs (AMD EPYC, Intel Xeon).", "HSE06-D3(BJ) single point, with a search for lower electronic states, 2 runs (180 to 203 atoms): 503 to 1,550 s each on 16 vCPUs (AMD EPYC, Intel Xeon).", "rev-vdW-DF2 single points on 4 structures in the DFT code, with a search for lower electronic states, 2 runs (203 atoms): 499 to 1,513 s each on 16 vCPUs (AMD EPYC, Intel Xeon).", "optB88-vdW single points on 4 structures in the DFT code, with a search for lower electronic states, 2 runs (203 atoms): 1,184 to 1,535 s each on 16 vCPUs (Intel Xeon).", "HSE06-D3(BJ) single points on 4 structures in the DFT code, with a search for lower electronic states, 2 runs (203 atoms): 3,029 to 6,083 s each on 16 vCPUs (AMD EPYC, Intel Xeon).", "r²SCAN+rVV10 relaxation of a molecule in the DFT code, with the learned potential PET-MAD choosing the steps (2 atoms): 50 s on 8 vCPUs (Intel Xeon).", "r²SCAN+rVV10 single point of a molecule in the DFT code, with a search for lower electronic states (2 atoms): 17 s on 8 vCPUs (AMD EPYC).", "rev-vdW-DF2 single point of a molecule in the DFT code, with a search for lower electronic states (2 atoms): 32 s on 8 vCPUs (Intel Xeon).", "optB88-vdW single point of a molecule in the DFT code, with a search for lower electronic states (2 atoms): 31 s on 8 vCPUs (Intel Xeon).", "HSE06-D3(BJ) single point of a molecule in the DFT code, with a search for lower electronic states (2 atoms): 29 s on 8 vCPUs (Intel Xeon).", "r²SCAN+rVV10 force constants by finite differences in the DFT code, 14 runs (23 to 203 atoms): 513 to 5,952 s each on 16 vCPUs (AMD EPYC, Intel Xeon).", "r²SCAN+rVV10 force constants by finite differences in the DFT code (2 atoms): 49 s on 8 vCPUs (AMD EPYC).", "r²SCAN+rVV10 search for saddles and their ends in the DFT code, with the learned potential PET-MAD choosing the steps (203 atoms): 315 s on 16 vCPUs (AMD EPYC)."]}